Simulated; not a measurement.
{"material": "amorphous Hf₆₇Ba₁₈La₁₅ oxide", "family": "optical oxide films and glasses", "design": {"base": "Hf", "second": "La", "second_percent": 15, "third": "Ba", "third_percent": 18, "fourth": null, "fourth_percent": 0}, "nominal_atomic_percent": {"Ba": 6.56, "Hf": 24.41, "La": 5.46, "O": 63.57}, "method": "One cell of this glass, which learned potentials quenched from the melt and DFT then relaxed. One cell's values scatter about the glass's. Springs kept the hot anions from pairing. So fast a quench leaves more disorder than a real glass has, and the composition may really crystallise or unmix. VASP then calculated the cells in r²SCAN+rVV10 at one k-point, without spin. A cell counts as relaxed if no force is over 0.15 eV/Å. A learned potential proposes how the ions follow a strain or a field, and directions in which it slides are pinned. That can leave one cell's modulus a fifth too high. The moduli are Voigt's averages, an upper bound. Neighbours are counted within 1.32 times the cation's usual distance to its three nearest anions, and their means are over the cations. The mean bond length averages each kind of bond's median. The formation energy is from the elements' crystals and molecules, whose runs had their own cutoff and k-meshes, with no correction. The electrons' responses are plain r²SCAN's. The spectrum is of independent electrons on a finer mesh, with the empty bands raised by HSE06's shift. Tauc's line is fitted where α is 30,000 to 200,000 per cm, and no gap is given where it ends well below the cells' lowest transitions. The index is at 633 nm, from ε∞ in a finite field, with that spectrum's dispersion.", "check_against_measurements": {"summary": "Against measurements on dense films and bulk glasses of oxides and oxynitrides, this method's mean error, and its root-mean-square error in a change, were: density 1% low and 5% (45 cases); Young's modulus 18% low and 21% (29 cases); index 1% high and 3% (34 cases); dielectric constant κ 3% low and 37% (76 cases); Tauc gap 13% low and 23% (31 cases, and 1 with no value). Over amorphous materials of all sorts, they were 1% high and 2% for 50 bond lengths, and 1% high and 13% for 53 coordination numbers. No formation energy or thermal conductivity was compared.", "properties": {"density": {"bar": "met", "least_change_taken_as_resolved": "12%"}, "Young's modulus": {"bar": "missed, with an error in a change of 21% (23% among films), against a bar of 11% and 64% for predicting no change", "least_change_taken_as_resolved": "26%"}, "refractive index": {"bar": "missed, with an error in a change of 4.1% among films, against a bar of 3.5% and 19% for predicting no change", "least_change_taken_as_resolved": "7%"}, "dielectric constant κ": {"bar": "missed, with an error in a change of 37% (45% among films), against a bar of 15% and 90% for predicting no change", "least_change_taken_as_resolved": "57%"}, "Tauc gap": {"bar": "missed, with an error in a change of 23%, against a bar of 9% and 39% for predicting no change", "least_change_taken_as_resolved": "26%"}, "mean bond length": {"bar": "missed, with an error in a change of 2.7% among films, against a bar of 2% and 22% for predicting no change", "least_change_taken_as_resolved": "4%"}, "mean coordination number": {"bar": "missed, with an error in a change of 13% (15% among films), against a bar of 10% and 69% for predicting no change", "least_change_taken_as_resolved": "17%"}}}, "atoms_in_the_cell": {"Ba": 7, "Hf": 25, "La": 6, "O": 66}, "density_g_per_cm3": 7.706, "youngs_modulus_gpa": 93.607, "mean_coordination": 6.289, "mean_bond_length_angstrom": 2.288, "formation_energy_ev_per_atom": -3.655, "static_dielectric_constant": 17.299, "refractive_index": 1.984, "tauc_gap_ev": 5.462, "bulk_modulus_gpa": 93.406, "shear_modulus_gpa": 35.112, "electronic_dielectric_constant": 3.829, "hse06_gap_between_levels_at_gamma_ev": 5.133, "failures": [], "structure_from_the_learned_potential": {"cubic_cell_side_angstrom": 11.689, "positions_angstrom": {"Ba": [[1.608, 1.531, 6.251], [9.942, 2.619, 10.22], [7.295, 5.595, 10.625], [11.315, 6.639, 10.826], [4.111, 4.639, 5.773], [8.717, 8.411, 7.947], [8.008, 0.304, 7.228]], "Hf": [[5.69, 0.55, 3.931], [6.042, 2.679, 0.829], [0.446, 8.437, 2.019], [9.371, 4.174, 1.712], [0.334, 9.893, 7.4], [5.212, 8.26, 6.659], [3.038, 2.236, 3.086], [7.017, 9.375, 4.257], [3.394, 7.185, 1.913], [2.387, 7.098, 8.147], [7.595, 3.066, 4.617], [4.203, 8.21, 10.648], [4.176, 11.169, 0.472], [10.012, 10.102, 10.887], [7.568, 5.268, 6.88], [1.186, 4.82, 3.201], [1.54, 4.081, 8.966], [6.552, 6.362, 3.275], [6.982, 0.209, 10.471], [9.903, 6.877, 3.801], [7.443, 8.979, 0.567], [1.757, 7.317, 4.953], [8.597, 0.966, 2.154], [3.903, 11.065, 8.269], [1.398, 10.2, 10.47]], "La": [[0.308, 0.806, 1.442], [5.133, 2.592, 8.958], [2.739, 10.632, 4.014], [10.776, 4.906, 6.79], [3.086, 4.21, 0.066], [10.553, 10.33, 4.322]], "O": [[1.085, 8.122, 6.836], [3.661, 10.248, 10.235], [4.196, 0.373, 2.292], [8.91, 8.318, 10.984], [8.695, 3.53, 6.176], [9.0, 2.729, 3.312], [6.148, 10.453, 0.145], [0.686, 5.643, 5.147], [5.804, 11.438, 8.826], [0.623, 5.936, 8.408], [0.214, 9.12, 0.118], [11.665, 8.025, 4.163], [8.9, 8.599, 4.356], [1.621, 3.336, 1.884], [0.876, 4.376, 10.75], [9.212, 6.213, 5.628], [5.037, 6.091, 2.136], [0.221, 3.072, 7.867], [1.644, 0.891, 3.363], [10.301, 0.359, 2.94], [10.186, 10.324, 6.744], [6.666, 1.891, 2.779], [7.481, 1.834, 9.393], [8.85, 10.594, 0.827], [11.21, 9.396, 9.246], [6.638, 6.987, 7.338], [2.184, 11.429, 0.25], [10.303, 7.836, 2.0], [3.531, 6.582, 11.601], [6.847, 9.558, 6.291], [6.098, 4.145, 7.521], [4.004, 9.945, 6.676], [7.392, 4.068, 1.233], [3.072, 5.21, 8.174], [8.433, 5.861, 2.799], [5.861, 7.601, 4.719], [2.987, 2.998, 9.803], [3.406, 7.189, 6.217], [0.61, 10.286, 2.674], [8.569, 10.856, 9.684], [5.087, 1.086, 11.256], [4.337, 3.127, 1.811], [6.979, 8.277, 2.397], [4.353, 7.921, 8.601], [2.823, 5.988, 3.697], [9.645, 4.825, 11.579], [5.412, 3.843, 10.992], [2.441, 8.438, 3.328], [6.581, 4.82, 4.708], [5.187, 10.315, 4.088], [8.92, 5.471, 8.326], [1.416, 6.541, 1.66], [2.054, 8.21, 9.843], [6.704, 1.505, 5.433], [1.698, 10.927, 8.521], [7.674, 11.224, 3.585], [10.013, 2.263, 1.055], [3.658, 1.198, 7.674], [3.781, 9.017, 0.94], [4.063, 1.49, 4.672], [7.598, 1.323, 0.394], [6.14, 7.878, 11.108], [0.978, 10.764, 5.656], [11.413, 11.583, 10.881], [10.883, 5.065, 2.948], [2.143, 3.459, 4.442]]}}, "structure_relaxed_by_dft": {"cubic_cell_side_angstrom": 11.637, "positions_angstrom": {"Ba": [[1.534, 1.526, 6.177], [9.9, 2.586, 10.137], [7.276, 5.582, 10.549], [11.245, 6.614, 10.733], [4.095, 4.548, 5.764], [8.724, 8.357, 7.8], [7.984, 0.329, 7.2]], "Hf": [[5.67, 0.56, 3.904], [6.025, 2.69, 0.812], [0.426, 8.399, 2.008], [9.334, 4.166, 1.698], [0.353, 9.849, 7.366], [5.191, 8.196, 6.639], [3.027, 2.247, 3.066], [6.976, 9.324, 4.252], [3.378, 7.17, 1.906], [2.395, 7.026, 8.137], [7.57, 3.048, 4.574], [4.204, 8.2, 10.609], [4.166, 11.137, 0.472], [9.976, 10.049, 10.816], [7.545, 5.21, 6.848], [1.173, 4.814, 3.162], [1.537, 4.002, 8.95], [6.511, 6.321, 3.254], [6.953, 0.199, 10.416], [9.862, 6.849, 3.818], [7.436, 8.936, 0.587], [1.747, 7.277, 4.955], [8.558, 0.943, 2.11], [3.849, 11.031, 8.206], [1.396, 10.172, 10.431]], "La": [[0.304, 0.834, 1.434], [5.095, 2.555, 8.916], [2.723, 10.583, 3.976], [10.737, 4.845, 6.777], [3.09, 4.227, 0.064], [10.503, 10.293, 4.299]], "O": [[1.082, 8.06, 6.833], [3.649, 10.224, 10.187], [4.18, 0.394, 2.295], [8.887, 8.272, 10.953], [8.687, 3.477, 6.137], [8.979, 2.733, 3.277], [6.126, 10.405, 0.152], [0.64, 5.626, 5.105], [5.735, 11.447, 8.783], [0.643, 5.86, 8.351], [0.198, 9.076, 0.101], [11.612, 7.997, 4.144], [8.852, 8.55, 4.431], [1.615, 3.312, 1.854], [0.87, 4.37, 10.714], [9.162, 6.171, 5.634], [5.001, 6.048, 2.108], [0.178, 3.002, 7.876], [1.637, 0.897, 3.368], [10.258, 0.4, 2.953], [10.166, 10.34, 6.711], [6.668, 1.879, 2.745], [7.454, 1.832, 9.342], [8.805, 10.59, 0.81], [11.145, 9.335, 9.187], [6.617, 6.923, 7.319], [2.172, 11.373, 0.273], [10.197, 7.879, 2.028], [3.503, 6.585, 11.544], [6.796, 9.509, 6.294], [6.074, 4.079, 7.473], [3.945, 9.869, 6.642], [7.349, 4.094, 1.253], [3.106, 5.128, 8.218], [8.4, 5.85, 2.803], [5.807, 7.558, 4.701], [2.93, 2.885, 9.83], [3.389, 7.094, 6.227], [0.599, 10.255, 2.624], [8.518, 10.786, 9.612], [5.079, 1.099, 11.213], [4.334, 3.137, 1.802], [6.95, 8.236, 2.41], [4.36, 7.87, 8.582], [2.812, 5.96, 3.679], [9.6, 4.812, 11.505], [5.398, 3.845, 10.923], [2.414, 8.399, 3.32], [6.561, 4.804, 4.712], [5.156, 10.281, 4.091], [8.91, 5.404, 8.296], [1.39, 6.506, 1.648], [2.049, 8.184, 9.797], [6.698, 1.486, 5.4], [1.676, 10.911, 8.491], [7.647, 11.154, 3.55], [9.969, 2.257, 1.026], [3.596, 1.208, 7.576], [3.777, 9.005, 0.957], [4.092, 1.582, 4.65], [7.579, 1.349, 0.354], [6.129, 7.849, 11.088], [0.997, 10.682, 5.618], [11.365, 11.543, 10.807], [10.823, 5.067, 2.913], [2.098, 3.456, 4.424]]}}, "run_times": ["melt and quench on the learned potential PET-MAD-S 1.6 (with VASP's single points, to correct its pressure), 6 runs (99 to 104 atoms): 7,677 to 9,636 s each on 4 vCPUs (AMD EPYC).", "r²SCAN+rVV10 relaxation in VASP, 6 runs (99 to 104 atoms): 394 to 2,908 s each on 16 vCPUs (AMD EPYC, Intel Xeon).", "r²SCAN response to a field in VASP, 4 runs (99 to 104 atoms): 2,392 to 5,362 s each on 16 vCPUs (AMD EPYC).", "r²SCAN+rVV10 force constants in VASP, 4 runs (99 to 104 atoms): 999 to 1,308 s each on 16 vCPUs (AMD EPYC).", "r²SCAN+rVV10 elastic constants in VASP, 6 runs (99 to 104 atoms): 1,529 to 5,395 s each on 16 vCPUs (AMD EPYC).", "HSE06 levels in VASP, 4 runs (99 to 104 atoms): 325 to 736 s each on 16 vCPUs (AMD EPYC, Intel Xeon).", "r²SCAN optical spectrum in VASP, 4 runs (99 to 104 atoms): 1,117 to 2,286 s each on 16 vCPUs (AMD EPYC)."]}